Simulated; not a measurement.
{"formula": "ZnSe", "crystal": "ZnSe", "space_group": "F-43m", "property": "how much a point defect lowers the lattice thermal conductivity", "of": {"defect": "Mg on Zn's site", "site": "4a (0, 0, 0)", "charge": 0, "unpaired_electrons": 0, "guest's_distance_from_that_site_in_r²SCAN_Å": 0.0, "masses_amu": {"Mg": 24.3, "Zn": 65.4}, "1e20_per_cm3_as_percent_of_the_atoms": 0.23}, "series": ["Defects on Zn's site in ZnSe, at a charge of 0, as scatterers of heat", "Mg on Zn's site in ZnSe, at each charge, as a scatterer of heat", "Mg on Zn's site in different crystals, at a charge of 0, as a scatterer of heat"], "method": {"programs": "VASP 6.6.1 for the forces, phono3py 4.13 for three-phonon scattering and the Boltzmann equation, FourPhonon 1.3 for four-phonon scattering, and our own scripts for the sum over the three lowest branches, isotope scattering (by Tamura's formula), relaxations, force constants and T-matrix", "steps": ["The defect's spin and starting structure were taken from a separate search of ours in VASP, among several structures. By that search's energies in r²SCAN, set against HSE06's band edges, this is its stable charge for Fermi levels from 0 to 2.42 eV above the valence-band top, in a gap of 2.42 eV.", "It was relaxed in r²SCAN in supercells of 64 and 216 sites, and from r²SCAN's structure in HSE06 and in PBEsol in 64, each at that method's own lattice constants. Since one k-point can distort a defect in the small supercell, r²SCAN relaxed it there with 4 symmetric ones, and the force that one alone then leaves was taken out of the other two methods' relaxations. Its distances and stretching constants are given for the large supercell in r²SCAN, and for the small one in the other two.", "In each of those, force constants were calculated for the guest and its first neighbours, and for any far-moved or spin-bearing atoms and their neighbours, by moves of ±0.02 Å, with symmetry used for equivalent atoms. In r²SCAN's small supercell that was done for the nearest 17 atoms, out to about the second neighbours, and every method takes the outer ones' part from there. HSE06 and PBEsol take the change from the small supercell to the large one from r²SCAN. Further out, to about 11 Å, the change in the force constants comes from the defect's strain and the pure crystal's third-order constants.", "Each phonon's rate of scattering is the T-matrix's, which holds to all orders for one defect in an endless crystal (after Mingo and others, 2010). It's averaged over the defect's orientations, multiplied by the concentration, and added to the phonon's other rates. A rate that is given for a frequency is a weighted mean over the phonons within about 12% of it, each scaled to it as the fourth power (or within about 20% and as the square, for the pure crystal's). So near a sharp resonance it can be far from the rate at that very frequency. Mass and bonds interfere, so their separate parts don't add up to the whole. A resonance here is a frequency at which one scattering channel's phase shift rises through an odd multiple of π/2, where that channel scatters as strongly as it can. It may be sharp or very broad, and is counted only if the shift goes on by at least 0.1π before it falls back. The shifts are found with the crystal's spectrum smoothed over about 0.2% of its highest frequency, so a resonance that needs a sharper feature of that spectrum, such as a flat band's edge, isn't counted. In 200 tests on coarser grids of frequencies and wavevectors, 96% gave the same result within 3%. In the others the lowest resonance moved by up to 60%, or was found on only one grid.", "The pure crystal was relaxed in each method, at 0 K and with no thermal expansion. HSE06's was relaxed in r²SCAN with the hybrid's change in the forces and stress added, as found in a supercell of 64 atoms.", "Its harmonic force constants come from moving each atom by ±0.02 Å, in r²SCAN in a supercell of 216 atoms. HSE06's and PBEsol's are those, plus the method's own difference from r²SCAN in 64 atoms. Each supercell has one k-point, away from Γ, and a cutoff of 420 eV. The dipoles' long-range part has VASP's Born charges in PBEsol, and the electronic permittivity in r²SCAN from our DFT code. It's multiplied by 1.04 in HSE06 and 0.86 in PBEsol, as fitted to their distant force constants.", "Its third- and fourth-order constants were fitted to the forces in small, randomly shaken supercells, in r²SCAN and in PBEsol. HSE06 has no fit of its own. It takes r²SCAN's, with the third order multiplied by 0.97, the ratio of the two methods' cubic forces in one shaken supercell.", "The conductivity is the lattice's alone, with three-phonon, four-phonon and natural isotope scattering, and is a mean over directions unless one is named. Relaxation times were summed over a mesh of 29,791 wavevectors, except in the three lowest branches, which our own script summed over 6,000 distinct ones that crowd towards Γ. There the three- and four-phonon rates are interpolated, with the three-phonon ones near Γ calculated on meshes two and four times as fine. For longer waves than were calculated, both are taken to fall as the square of the frequency. What the full solution of the Boltzmann equation adds to the relaxation times' result was taken from a mesh of 9,261 wavevectors, and the tunnelling between branches was added."], "known_error": "This method missed our pass mark against measurements at 300 K. For 11 impurities that give few free carriers, r²SCAN's added thermal resistivity is typically off by a factor of 1.6, either way, where the mark was 1.5. The worst three are off by 2.5 to 3, and the conductivity itself typically by 22%. Of 21 pairs of their samples that differ clearly, 15 are in the right order. A twelfth impurity gave no result. The change in the force constants is cut off beyond the nearest atoms, in every method alike. Against r²SCAN's own forces for a frozen sound wave, on ten dopants, that put the bonds' part of the scattering off by about 10% in the middle of the acoustic band, and by a typical factor of 1.5 (2.7 at worst) at the lowest frequencies tested, either way. Against published calculations of 12 defects, r²SCAN's added resistivity is within 40% for nine. For three shallow dopants it's about two to four times smaller than theirs, which we haven't explained."}, "results": {"r²SCAN": {"mean_conductivity_at_300_K_W_per_m_K": {"pure": 18.6, "1e17 per cm³": 18.6, "1e18 per cm³": 18.6, "1e19 per cm³": 18.4, "1e20 per cm³": 17.1, "1e21 per cm³": 11.9}, "defects_per_cm3_that_lower_it_by": {"a tenth": 1.3e+20, "half": "over 1e21"}, "with_1e20_defects_per_cm3": {"fall_at_300_K_percent": 8.4, "added_thermal_resistivity_at_300_K_m_K_per_kW": 4.9, "conductivity_at_300_K_with_part_of_the_scattering_W_per_m_K": {"the change of mass alone": 17.3, "the change of the bonds alone": 17.8}, "other_conductivities_W_per_m_K": {"at 200 K": {"pure": 30.1, "with_defects": 26.5}, "at 400 K": {"pure": 13.2, "with_defects": 12.4}, "at 600 K": {"pure": 8.05, "with_defects": 7.74}, "with boundaries that limit free paths to 20 nm, at 300 K": {"pure": 4.23, "with_defects": 4.03}, "with boundaries that limit free paths to 100 nm, at 300 K": {"pure": 8.59, "with_defects": 7.91}, "with boundaries that limit free paths to 1000 nm, at 300 K": {"pure": 14.4, "with_defects": 13.0}}, "below_which_half_of_the_heat_is_carried_by_relaxation_times_at_300_K": {"frequency_THz": {"pure": 1.4}, "free_path_nm": {"pure": 110}}, "mean_scattering_rates_of_phonons_at_300_K_per_ns": {"0.5 THz": {"by_the_defects": 0.012, "by_their_mass_alone": 0.0069, "by_their_bonds_alone": 0.0068, "in_the_pure_crystal": 4.4}, "1 THz": {"by_the_defects": 0.23, "by_their_mass_alone": 0.14, "by_their_bonds_alone": 0.18, "in_the_pure_crystal": 9.2}, "1.5 THz": {"by_the_defects": 2.3, "by_their_mass_alone": 1.0, "by_their_bonds_alone": 2.7, "in_the_pure_crystal": 32}, "2 THz": {"by_the_defects": 9.2, "by_their_mass_alone": 6.7, "by_their_bonds_alone": 12, "in_the_pure_crystal": 72}}}, "lowest_resonance": "none up to 3.7 THz, below which over 90% of the pure crystal's heat is carried", "the_guest's_neighbours": [{"to": "4 Se", "distance_Å": 2.54, "stretching_constant_eV_per_Å2": 4.4}], "Zn's_neighbours_in_the_pure_crystal": [{"to": "4 Se", "distance_Å": 2.45, "stretching_constant_eV_per_Å2": 3.9}], "principal_stiffnesses_against_moving_that_atom_alone_eV_per_Å2": {"Mg": [6.9, 6.9, 6.9], "Zn in the pure crystal": [6.2, 6.2, 6.2]}}, "HSE06": {"mean_conductivity_at_300_K_W_per_m_K": {"pure": 17.9, "1e17 per cm³": 17.9, "1e18 per cm³": 17.9, "1e19 per cm³": 17.7, "1e20 per cm³": 16.4, "1e21 per cm³": 11.5}, "defects_per_cm3_that_lower_it_by": {"a tenth": 1.3e+20, "half": "over 1e21"}, "with_1e20_defects_per_cm3": {"fall_at_300_K_percent": 8.1, "added_thermal_resistivity_at_300_K_m_K_per_kW": 4.9, "conductivity_at_300_K_with_part_of_the_scattering_W_per_m_K": {"the change of mass alone": 16.6, "the change of the bonds alone": 17.1}, "other_conductivities_W_per_m_K": {"at 200 K": {"pure": 29.0, "with_defects": 25.6}, "at 400 K": {"pure": 12.7, "with_defects": 12.0}, "at 600 K": {"pure": 7.69, "with_defects": 7.41}, "with boundaries that limit free paths to 20 nm, at 300 K": {"pure": 4.2, "with_defects": 4.01}, "with boundaries that limit free paths to 100 nm, at 300 K": {"pure": 8.48, "with_defects": 7.83}, "with boundaries that limit free paths to 1000 nm, at 300 K": {"pure": 14.0, "with_defects": 12.7}}, "below_which_half_of_the_heat_is_carried_by_relaxation_times_at_300_K": {"frequency_THz": {"pure": 1.5}, "free_path_nm": {"pure": 100}}, "mean_scattering_rates_of_phonons_at_300_K_per_ns": {"0.5 THz": {"by_the_defects": 0.013, "by_their_mass_alone": 0.0072, "by_their_bonds_alone": 0.0071, "in_the_pure_crystal": 4.5}, "1 THz": {"by_the_defects": 0.23, "by_their_mass_alone": 0.14, "by_their_bonds_alone": 0.18, "in_the_pure_crystal": 9.8}, "1.5 THz": {"by_the_defects": 2.1, "by_their_mass_alone": 1.1, "by_their_bonds_alone": 2.4, "in_the_pure_crystal": 32}, "2 THz": {"by_the_defects": 8.5, "by_their_mass_alone": 6.7, "by_their_bonds_alone": 11, "in_the_pure_crystal": 69}}}, "lowest_resonance": "none up to 3.7 THz, below which over 90% of the pure crystal's heat is carried", "the_guest's_neighbours": [{"to": "4 Se", "distance_Å": 2.54, "stretching_constant_eV_per_Å2": 4.2}], "Zn's_neighbours_in_the_pure_crystal": [{"to": "4 Se", "distance_Å": 2.47, "stretching_constant_eV_per_Å2": 3.8}], "principal_stiffnesses_against_moving_that_atom_alone_eV_per_Å2": {"Mg": [6.7, 6.7, 6.7], "Zn in the pure crystal": [6.1, 6.1, 6.1]}}, "PBEsol": {"mean_conductivity_at_300_K_W_per_m_K": {"pure": 18.7, "1e17 per cm³": 18.7, "1e18 per cm³": 18.7, "1e19 per cm³": 18.5, "1e20 per cm³": 17.2, "1e21 per cm³": 11.9}, "defects_per_cm3_that_lower_it_by": {"a tenth": 1.3e+20, "half": "over 1e21"}, "with_1e20_defects_per_cm3": {"fall_at_300_K_percent": 7.9, "added_thermal_resistivity_at_300_K_m_K_per_kW": 4.6, "conductivity_at_300_K_with_part_of_the_scattering_W_per_m_K": {"the change of mass alone": 17.6, "the change of the bonds alone": 17.5}, "other_conductivities_W_per_m_K": {"at 200 K": {"pure": 30.5, "with_defects": 26.9}, "at 400 K": {"pure": 13.2, "with_defects": 12.4}, "at 600 K": {"pure": 7.96, "with_defects": 7.68}, "with boundaries that limit free paths to 20 nm, at 300 K": {"pure": 3.87, "with_defects": 3.72}, "with boundaries that limit free paths to 100 nm, at 300 K": {"pure": 7.84, "with_defects": 7.3}, "with boundaries that limit free paths to 1000 nm, at 300 K": {"pure": 13.8, "with_defects": 12.6}}, "below_which_half_of_the_heat_is_carried_by_relaxation_times_at_300_K": {"frequency_THz": {"pure": 1.2}, "free_path_nm": {"pure": 190}}, "mean_scattering_rates_of_phonons_at_300_K_per_ns": {"0.5 THz": {"by_the_defects": 0.02, "by_their_mass_alone": 0.0077, "by_their_bonds_alone": 0.014, "in_the_pure_crystal": 3.9}, "1 THz": {"by_the_defects": 0.39, "by_their_mass_alone": 0.16, "by_their_bonds_alone": 0.4, "in_the_pure_crystal": 8.0}, "1.5 THz": {"by_the_defects": 4.8, "by_their_mass_alone": 1.4, "by_their_bonds_alone": 8.8, "in_the_pure_crystal": 42}, "2 THz": {"by_the_defects": 12, "by_their_mass_alone": 9.8, "by_their_bonds_alone": 18, "in_the_pure_crystal": 100}}}, "lowest_resonance": "none up to 3.6 THz, below which over 90% of the pure crystal's heat is carried", "the_guest's_neighbours": [{"to": "4 Se", "distance_Å": 2.53, "stretching_constant_eV_per_Å2": 4.4}], "Zn's_neighbours_in_the_pure_crystal": [{"to": "4 Se", "distance_Å": 2.44, "stretching_constant_eV_per_Å2": 4.1}], "principal_stiffnesses_against_moving_that_atom_alone_eV_per_Å2": {"Mg": [6.6, 6.6, 6.6], "Zn in the pure crystal": [6.3, 6.3, 6.3]}}}, "agreement": "At 300 K, 1e20 of these defects per cm³ lower the mean conductivity by 8.4% in r²SCAN, 8.1% in HSE06 and 7.9% in PBEsol. So the methods agree closely on the added resistivity, whose largest value is 1.07 times the smallest. Beside that of the Zn that it replaces, the guest's mean stiffness is 11% higher in r²SCAN, 9% higher in HSE06 and 4% higher in PBEsol. In r²SCAN and HSE06 the change of mass alone scatters more than that of the bonds; in PBEsol the changes of mass and of the bonds scatter about equally. None of them has a resonance in the range that was searched.", "structure": {"host": {"cell_in_Å": {"r²SCAN": {"a": 5.667}, "HSE06": {"a": 5.701}, "PBEsol": {"a": 5.64}}, "sites_in_r²SCAN": [["Zn", "4a", 0.0, 0.0, 0.0], ["Se", "4c", 0.25, 0.25, 0.25]], "starting_structure": "a measured one from the Crystallography Open Database"}, "the_guest's_place_in_r²SCAN_as_fractions_of_the_cell": [0.0, 0.0, 0.0], "nearby_atoms_in_r²SCAN_in_Å_from_the_guest_with_x_along_a_and_y_in_the_plane_of_a_and_b": [["Mg", 0.0, 0.0, 0.0], ["Se", 1.47, 1.47, 1.47], ["Se", -1.47, -1.47, 1.47], ["Se", -1.47, 1.47, -1.47], ["Se", 1.47, -1.47, -1.47], ["Zn", 2.85, 2.85, 0.0], ["Zn", 2.85, 0.0, -2.85], ["Zn", -2.85, -2.85, 0.0], ["Zn", -2.85, 0.0, -2.85], ["Zn", 0.0, 2.85, -2.85], ["Zn", 2.85, 0.0, 2.85], ["Zn", 0.0, -2.85, 2.85], ["Zn", 2.85, -2.85, 0.0], ["Zn", 0.0, -2.85, -2.85], ["Zn", -2.85, 2.85, 0.0], ["Zn", -2.85, 0.0, 2.85], ["Zn", 0.0, 2.85, 2.85]]}, "notes": {"on all the methods": ["These values are for this defect alone, spread at random, with no clusters or precipitates. The higher concentrations may be far more than the crystal can dissolve.", "Spin–orbit coupling is left out.", "In r²SCAN, the added resistivity at 1e20 per cm³ changes by 1.6% without the finest mesh of wavevectors, by relaxation times, and by 1.1% if the second neighbours' own force constants come from the strain alone.", "The pure crystal's own force constants and scattering rates were calculated once beforehand, in 722 core-hours, which the runs below leave out."]}, "run_times": ["r²SCAN relaxation in VASP, 2 runs (64 to 216 atoms): 556 to 6,281 s each on 32 vCPUs (AMD EPYC, Intel Xeon).", "r²SCAN relaxation in VASP (64 atoms): 258 s on 16 vCPUs (AMD EPYC).", "r²SCAN force constants in VASP, 2 runs (64 atoms): 598 to 1,271 s each on 16 vCPUs (AMD EPYC).", "the change in the force constants, and the supercell's stability, 8 runs: 2 to 3 s each on 4 vCPUs (AMD EPYC, Intel Xeon).", "r²SCAN force constants in VASP, 2 runs (216 atoms): 7,927 to 9,202 s each on 32 vCPUs (AMD EPYC).", "the T-matrix, and the Boltzmann equation in phono3py, 3 runs: 307 to 536 s each on 16 vCPUs (AMD EPYC, Intel Xeon).", "the scattering's phase shifts, for any resonances, 3 runs: 100 to 150 s each on 16 vCPUs (AMD EPYC).", "HSE06 relaxation in VASP (64 atoms): 713 s on 32 vCPUs (Intel Xeon).", "HSE06 force constants in VASP, 2 runs (64 atoms): 1,332 to 1,619 s each on 32 vCPUs (AMD EPYC, Intel Xeon).", "PBEsol relaxation in VASP (64 atoms): 184 s on 16 vCPUs (AMD EPYC).", "PBEsol force constants in VASP (64 atoms): 611 s on 16 vCPUs (AMD EPYC)."]}